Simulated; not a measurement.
{"formula": "BaSrPd2", "space_group": "Pmc2_1", "property": "orbital make-up of the electronic states", "method": {"name": "r²SCAN, with Löwdin's projections of the states", "program": "our DFT code", "known_error": "In our tests on 61 crystals, our DFT code and VASP agreed within 0.05 eV on a centre and 1 point on a share nine times in ten, but another choice of orbitals often changes a share by 10 to 60% of itself, and typically moves a centre by 0.1 eV, or by 0.3 for an early metal's d and 0.7 for a metal's p."}, "notes": ["Our DFT code projects the states on free atoms' orbitals, made orthogonal by Löwdin's method, and our own script averages over energy, so counts and shares are approximate.", "A shell's centre is the mean energy of the middle 80% of its filled states, over all its element's atoms, and its marks are the means around their 10% and 90% points. Its count includes its share of the bonds, so a formally empty shell has one too.", "Energies are from the Fermi level, and states are counted down to −12 eV, or −17 for Ba 5p. A shell may have gaps between its marks, so its centre is a mean and needn't be a level. Weight in a distant band can pull a mark far out, and the centre too.", "Densities of states are of both spins, and are converged to about 5%, except beside narrow peaks and in dips. Those at the Fermi level are averaged over about 0.1 eV, so beside a steep edge they take in its tail.", "The rest of the states lies in shells that aren't named, such as most elements' outer s, or in no orbital, as between the atoms. Most metals' empty p shells aren't projected on, so their neighbours' counts and shares take in part of that weight.", "The empty d shells of Ba and Sr are projected on for the shares, and not for the counts.", "The d shells of Ba and Sr are wide enough to take in part of the neighbours' states, so their weight at the Fermi level can be too high.", "These states are calculated without spin–orbit coupling, which would split Ba 5p."], "structure": {"cell": {"a": 4.591, "b": 6.168, "c": 8.155}, "sites": [["Ba", "2a", 0, 0.1177, 0], ["Sr", "2b", 0.5, 0.3839, 0.3664], ["Pd", "2a", 0, 0.3835, 0.6461], ["Pd", "2b", 0.5, 0.1367, 0.7158]], "relaxed_in": "r²SCAN", "starting_structure": "a calculated one from the Alexandria database"}, "values": {"filled_shells": {"Ba 5p": {"electrons_per_atom": 6.0, "centre_eV": -13.54, "lower_mark_eV": -13.7, "upper_mark_eV": -13.4}, "Pd 4d": {"electrons_per_atom": 9.7, "centre_eV": -2.35, "lower_mark_eV": -3.1, "upper_mark_eV": -1.5}}, "states_at_the_fermi_level_per_eV_per_atom": 0.17, "mean_states_per_eV_per_atom_in_ranges_from_the_fermi_level": {"−1.5 to 0 eV": 0.65, "−0.3 to 0 eV": 0.31, "0 to 0.3 eV": 0.16, "0 to 1.5 eV": 0.48}, "shares_at_the_fermi_level_percent": {"Ba 5d": 27, "Pd 4d": 20, "Sr 4d": 18, "the rest": 35}, "states_at_the_fermi_level_per_eV_per_atom_of_its_element": {"Ba 5d": 0.18, "Sr 4d": 0.12, "Pd 4d": 0.065}}, "ground_state": {"method": "r²SCAN", "program": "our DFT code", "energy_above_hull_meV_per_atom": 23, "magnetic_order": "none"}, "notes_on_the_results": {"notes": ["Within 1.5 eV of the Fermi level the density of states, per eV and atom and averaged over about 0.1 eV, is highest (1.33) at −1.40 eV. Within 1.5 eV of the Fermi level it is lowest (0.12) at +0.05 eV.", "The remaining notes are on the crystal's structure and ground state.", "Another structure of this formula, one from Alexandria in space group Amm2, lies 11 meV per atom below the crystal."]}, "run_times": {"this_property": ["Our DFT code, r²SCAN single point with density of states, 2 runs (8 atoms, 240 k-points, 1,232-point k-mesh for the density of states): 53 to 70 s each on 16 vCPUs (AMD EPYC).", "Of these, the runs added for the analysis of the shells (methods run: r²SCAN) used 19 vCPU-minutes.", "Of these, the runs added for the analysis of the Fermi level (methods run: r²SCAN) used 14 vCPU-minutes.", "A calculation may also rest on runs that weren't added for it."]}}